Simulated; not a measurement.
{"formula": "BaNiAuP", "space_group": "P4/nmm", "property": "band gap", "method": {"name": "HSE06, without phonons or spin–orbit coupling", "program": "dft", "known_error": "In our tests HSE06 closed several narrow gaps, of up to 0.3 eV, and an optical one of 0.75 eV. A zero can also be false where the real crystal has a lower symmetry."}, "values": {"band_gap_eV": 0.0, "band_gap_with_spin_orbit_eV": null}, "structure": {"origin_choice": 2, "cell": {"a": 3.915, "c": 11.325}, "sites": [["Ba", "2c", 0.25, 0.25, 0.2514], ["Ni", "2a", 0.75, 0.25, 0], ["Au", "2b", 0.75, 0.25, 0.5], ["P", "2c", 0.25, 0.25, 0.9016]], "relaxed_in": "r²SCAN", "starting_structure": "a calculated one from the Alexandria database"}, "ground_state": {"method": "r²SCAN", "program": "dft", "energy_above_hull_meV_per_atom": 84, "band_gap_eV": 0.0, "band_gap_with_spin_orbit_eV": 0.0, "magnetic_order": "none"}, "notes_on_the_results": {"notes": ["HSE06 with spin–orbit coupling wasn't run, since so plain a metal would have no gap with it either."]}, "run_times": {"this_property": ["HSE06 single point with band energies (8 atoms, 147 k-points, bands at 9 k-points): 28 s on 16 vCPUs (AMD EPYC)."]}}